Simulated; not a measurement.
{"formula": "Ca2IrPtZn", "space_group": "Imm2", "property": "Bader charges", "method": {"name": "r²SCAN, with Bader's analysis of the density", "program": "our DFT code", "known_error": "In our tests on over 100 crystals, our DFT code's and VASP's mean charges of an element differed by 0.01 e in the median, and by about 0.3 e at most, in perchlorates, where our DFT code's match a calculation with all the electrons."}, "notes": ["A Bader charge is not an oxidation state: in a salt it's usually smaller, and in an alloy it also counts how the atoms share the space.", "Our own script averages the atoms' charges, and gives any maximum of the density on a bond between two like atoms of a non-metal or metalloid to those atoms.", "Electrons between the atoms, as in an electride, count as an atom's unless the density has a maximum there.", "The values leave out spin–orbit coupling."], "structure": {"cell": {"a": 4.144, "b": 8.683, "c": 5.691}, "sites": [["Ca", "4d", 0, 0.2976, 0], ["Ir", "2a", 0, 0, 0.2679], ["Pt", "2a", 0, 0, 0.7307], ["Zn", "2b", 0, 0.5, 0.5135]], "relaxed_in": "r²SCAN", "starting_structure": "a calculated one from the Open Quantum Materials Database"}, "values": {"mean_charges_e": {"Ca": 1.36, "Ir": -1.43, "Pt": -1.39, "Zn": 0.1}, "mean_basin_volumes_Å3": {"Ca": 13.6, "Ir": 28.9, "Pt": 28.7, "Zn": 17.6}}, "ground_state": {"method": "r²SCAN", "program": "our DFT code", "energy_above_hull_meV_per_atom": 17, "magnetic_order": "none"}, "run_times": {"this_property": ["Our DFT code, r²SCAN single point with Bader charges (5 atoms, 864 k-points): 24 s on 4 vCPUs (AMD EPYC)."]}}